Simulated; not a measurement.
{"material": "amorphous LaTaO₄ on 4H-SiC", "family": "amorphous insulators on GaN and silicon carbide", "design": {"channel": "4H-SiC", "host": "La", "guest": "Ta", "share": 0.5, "nitrogen": 0}, "what": "one periodic stack of amorphous LaTaO₄ and 4H-SiC(0001), with two interfaces", "formula": "La15Ta15C120H24O72Si120", "method": "Quenched from the melt with the learned potential PET-MAD, and partly relaxed in r²SCAN with the channel's inner planes held. The barriers use this stack's line-up, HSE06 edges for the channel, and dielectric-dependent PBE0 edges for the vibrating glass. The channel is two mirrored halves, whose backs are capped with hydrogen and face each other across a gap.", "check_against_measurements": {"summary": "Barriers for holes were compared with 18 photoemission values from three groups, mostly of simple oxides on GaN. A change of insulator within one group's values was 0.63 eV off, against 1.03 eV for predicting no change, but among the metal oxides alone it was hardly better than predicting no change. Barriers for electrons failed the same check (1.6 eV off, no better than no change), and oxynitrides, the interface's own dipole and the other properties are unchecked.", "properties": {"barrier for holes": {"bar": "missed, with an error in a change of 0.63 eV, where 0.5 was allowed and predicting no change gives 1.03", "least_change_taken_as_resolved": "0.65 eV"}}, "failed": {"barrier for electrons": "an error in a change of 1.63 eV, against a bar of 0.50 and 1.60 for predicting no change"}}, "known_limit": "Against 12 measured cases on GaN and SiC, ten of this method's conduction edges were within about 0.8 eV, as often high as low. MgO's was about 3 eV too low, and that of an oxide of Al and Ti 1.5 eV too high. So a change in the barrier for electrons between insulators was no better than predicting none.", "caveats": ["By our own rule, a cell is partly crystallised if its cations' strongest Bragg peak is over half a perfect crystal's. Glassy ones have 0.15 to 0.4 of it, and some lie between.", "The hybrid's gaps of these glasses can miss those of real films by about 2 eV either way. Silica's is 9.9 eV against a measured 8.9 (Afanas'ev and Stesmans, 2000), and MgO's barriers on GaN are 2.3 eV for holes and 0.1 for electrons, against a measured 1.2 and 2.8 (Supardan and colleagues, 2019)."], "quench_ps": 13.8, "partly_crystallised": false, "strongest_bragg_peak_of_the_cations": 0.333, "barriers_ev": {"electrons": 0.276, "holes": 2.385}, "r2scan_gap_at_one_k_point_ev": 2.582, "largest_force_left_ev_angstrom": 0.119, "structure_from_learned_potential": {"lattice_angstrom": [[9.228, 5.328, 0.0], [-9.228, 5.328, 0.0], [0.0, 0.0, 45.661]], "sites_fractional": [["Si", 0.9998, 0.4964, 0.6004], ["Si", 0.1707, 0.8408, 0.6008], ["Si", 0.9995, 0.9984, 0.6007], ["Si", 0.1612, 0.3308, 0.6024], ["Si", 0.3362, 0.6681, 0.6032], ["Si", 0.3332, 0.1722, 0.6002], ["Si", 0.5056, 0.5006, 0.5996], ["Si", 0.6703, 0.8307, 0.6006], ["Si", 0.4974, 0.0063, 0.6004], ["Si", 0.6682, 0.3324, 0.5982], ["Si", 0.8354, 0.6665, 0.5993], ["Si", 0.8285, 0.1615, 0.601], ["C", 0.1689, 0.6683, 0.5882], ["C", 0.3332, 0.0047, 0.5859], ["C", 0.1635, 0.1667, 0.5872], ["C", 0.3338, 0.499, 0.5887], ["C", 0.5024, 0.8358, 0.5887], ["C", 0.5019, 0.3345, 0.5856], ["C", 0.6689, 0.6668, 0.5858], ["C", 0.8334, 0.9983, 0.5869], ["C", 0.6666, 0.1659, 0.586], ["C", 0.8356, 0.5007, 0.5861], ["C", 0.0009, 0.8337, 0.5866], ["C", 0.9968, 0.3293, 0.5869], ["Si", 0.1674, 0.6671, 0.5459], ["Si", 0.3332, 0.0008, 0.545], ["Si", 0.1656, 0.1666, 0.5455], ["Si", 0.3329, 0.4998, 0.546], ["Si", 0.5002, 0.8336, 0.546], ["Si", 0.5, 0.3333, 0.5446], ["Si", 0.6669, 0.6668, 0.5446], ["Si", 0.8334, 0.9998, 0.5452], ["Si", 0.6667, 0.1663, 0.5448], ["Si", 0.834, 0.5004, 0.5448], ["Si", 0.0003, 0.8336, 0.5451], ["Si", 0.9994, 0.3323, 0.5454], ["C", 0.1667, 0.5, 0.5314], ["C", 0.3333, 0.8333, 0.5314], ["C", 0.1667, 1.0, 0.5314], ["C", 0.3333, 0.3333, 0.5314], ["C", 0.5, 0.6667, 0.5314], ["C", 0.5, 0.1667, 0.5314], ["C", 0.6667, 0.5, 0.5314], ["C", 0.8333, 0.8333, 0.5314], ["C", 0.6667, 1.0, 0.5314], ["C", 0.8333, 0.3333, 0.5314], ["C", 0.0, 0.6667, 0.5314], ["C", 0.0, 0.1667, 0.5314], ["Si", 0.1667, 0.5, 0.4899], ["Si", 0.3333, 0.8333, 0.4899], ["Si", 0.1667, 1.0, 0.4899], ["Si", 0.3333, 0.3333, 0.4899], ["Si", 0.5, 0.6667, 0.4899], ["Si", 0.5, 0.1667, 0.4899], ["Si", 0.6667, 0.5, 0.4899], ["Si", 0.8333, 0.8333, 0.4899], ["Si", 0.6667, 1.0, 0.4899], ["Si", 0.8333, 0.3333, 0.4899], ["Si", 0.0, 0.6667, 0.4899], ["Si", 0.0, 0.1667, 0.4899], ["C", 0.1667, 0.6667, 0.4761], ["C", 0.3333, 0.0, 0.4761], ["C", 0.1667, 0.1667, 0.4761], ["C", 0.3333, 0.5, 0.4761], ["C", 0.5, 0.8333, 0.4761], ["C", 0.5, 0.3333, 0.4761], ["C", 0.6667, 0.6667, 0.4761], ["C", 0.8333, 0.0, 0.4761], ["C", 0.6667, 0.1667, 0.4761], ["C", 0.8333, 0.5, 0.4761], ["C", 0.0, 0.8333, 0.4761], ["C", 0.0, 0.3333, 0.4761], ["Si", 0.1667, 0.6667, 0.4347], ["Si", 0.3333, 0.0, 0.4347], ["Si", 0.1667, 0.1667, 0.4347], ["Si", 0.3333, 0.5, 0.4347], ["Si", 0.5, 0.8333, 0.4347], ["Si", 0.5, 0.3333, 0.4347], ["Si", 0.6667, 0.6667, 0.4347], ["Si", 0.8333, 0.0, 0.4347], ["Si", 0.6667, 0.1667, 0.4347], ["Si", 0.8333, 0.5, 0.4347], ["Si", 0.0, 0.8333, 0.4347], ["Si", 0.0, 0.3333, 0.4347], ["C", 1.0, 0.5, 0.4211], ["C", 0.1667, 0.8333, 0.4211], ["C", 0.0, 0.0, 0.4211], ["C", 0.1667, 0.3333, 0.4211], ["C", 0.3333, 0.6667, 0.4211], ["C", 0.3333, 0.1667, 0.4211], ["C", 0.5, 0.5, 0.4211], ["C", 0.6667, 0.8333, 0.4211], ["C", 0.5, 1.0, 0.4211], ["C", 0.6667, 0.3333, 0.4211], ["C", 0.8333, 0.6667, 0.4211], ["C", 0.8333, 0.1667, 0.4211], ["Si", 1.0, 0.5, 0.3796], ["Si", 0.1667, 0.8333, 0.3796], ["Si", 0.0, 0.0, 0.3796], ["Si", 0.1667, 0.3333, 0.3796], ["Si", 0.3333, 0.6667, 0.3796], ["Si", 0.3333, 0.1667, 0.3796], ["Si", 0.5, 0.5, 0.3796], ["Si", 0.6667, 0.8333, 0.3796], ["Si", 0.5, 1.0, 0.3796], ["Si", 0.6667, 0.3333, 0.3796], ["Si", 0.8333, 0.6667, 0.3796], ["Si", 0.8333, 0.1667, 0.3796], ["C", 0.1667, 0.6667, 0.3658], ["C", 0.3333, 0.0, 0.3658], ["C", 0.1667, 0.1667, 0.3658], ["C", 0.3333, 0.5, 0.3658], ["C", 0.5, 0.8333, 0.3658], ["C", 0.5, 0.3333, 0.3658], ["C", 0.6667, 0.6667, 0.3658], ["C", 0.8333, 0.0, 0.3658], ["C", 0.6667, 0.1667, 0.3658], ["C", 0.8333, 0.5, 0.3658], ["C", 0.0, 0.8333, 0.3658], ["C", 0.0, 0.3333, 0.3658], ["H", 0.1667, 0.6667, 0.3424], ["H", 0.3333, 0.0, 0.3424], ["H", 0.1667, 0.1667, 0.3424], ["H", 0.3333, 0.5, 0.3424], ["H", 0.5, 0.8333, 0.3424], ["H", 0.5, 0.3333, 0.3424], ["H", 0.6667, 0.6667, 0.3424], ["H", 0.8333, 0.0, 0.3424], ["H", 0.6667, 0.1667, 0.3424], ["H", 0.8333, 0.5, 0.3424], ["H", 0.0, 0.8333, 0.3424], ["H", 0.0, 0.3333, 0.3424], ["Si", 0.0033, 0.5002, 0.0008], ["Si", 0.1652, 0.8386, 0.9995], ["Si", 0.9995, 0.0009, 0.9997], ["Si", 0.161, 0.3304, 0.9992], ["Si", 0.3348, 0.6726, 0.9977], ["Si", 0.3334, 0.1689, 0.0009], ["Si", 0.4965, 0.5023, 0.0008], ["Si", 0.6662, 0.8308, 0.9983], ["Si", 0.5008, 0.0072, 0.9983], ["Si", 0.6688, 0.336, 0.002], ["Si", 0.8274, 0.6656, 0.0006], ["Si", 0.8328, 0.1668, 0.0014], ["C", 0.1686, 0.6721, 0.013], ["C", 0.3333, 0.0022, 0.0135], ["C", 0.1659, 0.1668, 0.0137], ["C", 0.3285, 0.5009, 0.0127], ["C", 0.5025, 0.8386, 0.0118], ["C", 0.4995, 0.3356, 0.0139], ["C", 0.6636, 0.6668, 0.0144], ["C", 0.8319, 0.9977, 0.0132], ["C", 0.6663, 0.1679, 0.0142], ["C", 0.8354, 0.5029, 0.014], ["C", 0.9966, 0.8331, 0.0133], ["C", 0.999, 0.3325, 0.0147], ["Si", 0.1676, 0.6681, 0.0546], ["Si", 0.3334, 0.9999, 0.055], ["Si", 0.1664, 0.1667, 0.0551], ["Si", 0.332, 0.5003, 0.0545], ["Si", 0.5005, 0.8344, 0.0541], ["Si", 0.4996, 0.3337, 0.0554], ["Si", 0.6661, 0.6671, 0.0554], ["Si", 0.8328, 0.999, 0.0549], ["Si", 0.6663, 0.1663, 0.0553], ["Si", 0.834, 0.5007, 0.0553], ["Si", 0.9994, 0.8333, 0.055], ["Si", 0.0002, 0.3333, 0.0555], ["C", 0.1667, 0.5, 0.0688], ["C", 0.3333, 0.8333, 0.0688], ["C", 0.1667, 1.0, 0.0688], ["C", 0.3333, 0.3333, 0.0688], ["C", 0.5, 0.6667, 0.0688], ["C", 0.5, 0.1667, 0.0688], ["C", 0.6667, 0.5, 0.0688], ["C", 0.8333, 0.8333, 0.0688], ["C", 0.6667, 1.0, 0.0688], ["C", 0.8333, 0.3333, 0.0688], ["C", 0.0, 0.6667, 0.0688], ["C", 0.0, 0.1667, 0.0688], ["Si", 0.1667, 0.5, 0.1103], ["Si", 0.3333, 0.8333, 0.1103], ["Si", 0.1667, 1.0, 0.1103], ["Si", 0.3333, 0.3333, 0.1103], ["Si", 0.5, 0.6667, 0.1103], ["Si", 0.5, 0.1667, 0.1103], ["Si", 0.6667, 0.5, 0.1103], ["Si", 0.8333, 0.8333, 0.1103], ["Si", 0.6667, 1.0, 0.1103], ["Si", 0.8333, 0.3333, 0.1103], ["Si", 0.0, 0.6667, 0.1103], ["Si", 0.0, 0.1667, 0.1103], ["C", 0.1667, 0.6667, 0.1241], ["C", 0.3333, 0.0, 0.1241], ["C", 0.1667, 0.1667, 0.1241], ["C", 0.3333, 0.5, 0.1241], ["C", 0.5, 0.8333, 0.1241], ["C", 0.5, 0.3333, 0.1241], ["C", 0.6667, 0.6667, 0.1241], ["C", 0.8333, 0.0, 0.1241], ["C", 0.6667, 0.1667, 0.1241], ["C", 0.8333, 0.5, 0.1241], ["C", 0.0, 0.8333, 0.1241], ["C", 0.0, 0.3333, 0.1241], ["Si", 0.1667, 0.6667, 0.1654], ["Si", 0.3333, 0.0, 0.1654], ["Si", 0.1667, 0.1667, 0.1654], ["Si", 0.3333, 0.5, 0.1654], ["Si", 0.5, 0.8333, 0.1654], ["Si", 0.5, 0.3333, 0.1654], ["Si", 0.6667, 0.6667, 0.1654], ["Si", 0.8333, 0.0, 0.1654], ["Si", 0.6667, 0.1667, 0.1654], ["Si", 0.8333, 0.5, 0.1654], ["Si", 0.0, 0.8333, 0.1654], ["Si", 0.0, 0.3333, 0.1654], ["C", 1.0, 0.5, 0.1791], ["C", 0.1667, 0.8333, 0.1791], ["C", 0.0, 0.0, 0.1791], ["C", 0.1667, 0.3333, 0.1791], ["C", 0.3333, 0.6667, 0.1791], ["C", 0.3333, 0.1667, 0.1791], ["C", 0.5, 0.5, 0.1791], ["C", 0.6667, 0.8333, 0.1791], ["C", 0.5, 1.0, 0.1791], ["C", 0.6667, 0.3333, 0.1791], ["C", 0.8333, 0.6667, 0.1791], ["C", 0.8333, 0.1667, 0.1791], ["Si", 1.0, 0.5, 0.2206], ["Si", 0.1667, 0.8333, 0.2206], ["Si", 0.0, 0.0, 0.2206], ["Si", 0.1667, 0.3333, 0.2206], ["Si", 0.3333, 0.6667, 0.2206], ["Si", 0.3333, 0.1667, 0.2206], ["Si", 0.5, 0.5, 0.2206], ["Si", 0.6667, 0.8333, 0.2206], ["Si", 0.5, 1.0, 0.2206], ["Si", 0.6667, 0.3333, 0.2206], ["Si", 0.8333, 0.6667, 0.2206], ["Si", 0.8333, 0.1667, 0.2206], ["C", 0.1667, 0.6667, 0.2344], ["C", 0.3333, 0.0, 0.2344], ["C", 0.1667, 0.1667, 0.2344], ["C", 0.3333, 0.5, 0.2344], ["C", 0.5, 0.8333, 0.2344], ["C", 0.5, 0.3333, 0.2344], ["C", 0.6667, 0.6667, 0.2344], ["C", 0.8333, 0.0, 0.2344], ["C", 0.6667, 0.1667, 0.2344], ["C", 0.8333, 0.5, 0.2344], ["C", 0.0, 0.8333, 0.2344], ["C", 0.0, 0.3333, 0.2344], ["H", 0.1667, 0.6667, 0.2578], ["H", 0.3333, 0.0, 0.2578], ["H", 0.1667, 0.1667, 0.2578], ["H", 0.3333, 0.5, 0.2578], ["H", 0.5, 0.8333, 0.2578], ["H", 0.5, 0.3333, 0.2578], ["H", 0.6667, 0.6667, 0.2578], ["H", 0.8333, 0.0, 0.2578], ["H", 0.6667, 0.1667, 0.2578], ["H", 0.8333, 0.5, 0.2578], ["H", 0.0, 0.8333, 0.2578], ["H", 0.0, 0.3333, 0.2578], ["La", 0.5527, 0.0072, 0.804], ["O", 0.8289, 0.6648, 0.636], ["O", 0.8332, 0.698, 0.8165], ["Ta", 0.6656, 0.7323, 0.8162], ["O", 0.0917, 0.1213, 0.915], ["O", 0.2947, 0.3525, 0.7599], ["Ta", 0.1873, 0.7731, 0.8765], ["Ta", 0.8549, 0.8328, 0.6641], ["O", 0.637, 0.1575, 0.8429], ["La", 0.3326, 0.0812, 0.6754], ["O", 0.666, 0.3344, 0.9662], ["O", 0.1707, 0.7582, 0.7887], ["O", 0.4989, 0.5125, 0.9649], ["O", 0.7911, 0.6832, 0.9043], ["O", 0.1783, 0.8617, 0.6362], ["O", 0.748, 0.4162, 0.7358], ["O", 0.5104, 0.3482, 0.684], ["O", 0.6039, 0.9962, 0.7481], ["O", 0.4355, 0.1229, 0.7286], ["O", 0.2085, 0.2073, 0.7], ["Ta", 0.5301, 0.2508, 0.9351], ["O", 0.7988, 0.9322, 0.6908], ["O", 0.6731, 0.3392, 0.6342], ["O", 0.667, 0.8101, 0.962], ["O", 0.3548, 0.8729, 0.6908], ["La", 0.921, 0.2978, 0.6738], ["Ta", 0.6222, 0.1817, 0.7353], ["Ta", 0.8346, 0.6583, 0.8627], ["O", 0.2119, 0.6685, 0.8449], ["La", 0.3024, 0.7473, 0.7337], ["O", 0.2234, 0.5605, 0.7694], ["Ta", 0.9425, 0.1553, 0.9327], ["O", 0.5032, 0.0301, 0.9623], ["O", 0.8099, 0.1436, 0.6369], ["La", 0.2586, 0.49, 0.9269], ["O", 0.2876, 0.401, 0.879], ["La", 0.4379, 0.1652, 0.8602], ["O", 0.9543, 0.5836, 0.8812], ["La", 0.5284, 0.9031, 0.9237], ["O", 0.6243, 0.2021, 0.9073], ["O", 0.6402, 0.2253, 0.7779], ["La", 0.1202, 0.9396, 0.8066], ["O", 0.1478, 0.3298, 0.6384], ["La", 0.9748, 0.6261, 0.9333], ["O", 0.0476, 0.8127, 0.8525], ["Ta", 0.1865, 0.3168, 0.8459], ["Ta", 0.3969, 0.5446, 0.7772], ["O", 0.8076, 0.6576, 0.9643], ["O", 0.8341, 0.1585, 0.9659], ["O", 0.7123, 0.6406, 0.6877], ["O", 0.2206, 0.1667, 0.8359], ["La", 0.1345, 0.678, 0.6671], ["Ta", 0.1493, 0.5918, 0.8067], ["O", 0.7799, 0.0315, 0.9121], ["Ta", 0.6652, 0.4686, 0.6615], ["O", 0.1128, 0.8663, 0.9086], ["O", 0.8392, 0.4871, 0.6817], ["La", 0.5792, 0.9305, 0.6672], ["Ta", 0.1372, 0.2081, 0.7367], ["O", 0.0122, 0.4969, 0.9657], ["O", 0.3372, 0.1684, 0.9642], ["O", 0.5578, 0.5338, 0.7969], ["O", 0.5732, 0.4302, 0.9206], ["O", 0.3504, 0.0161, 0.8193], ["O", 0.0473, 0.6535, 0.7249], ["O", 0.0102, 0.0109, 0.9633], ["O", 0.3342, 0.194, 0.6351], ["O", 0.054, 0.0315, 0.7562], ["O", 0.7104, 0.4671, 0.8527], ["O", 0.1436, 0.3133, 0.9636], ["O", 0.6859, 0.8214, 0.637], ["O", 0.3485, 0.1302, 0.9126], ["O", 0.995, 0.4833, 0.636], ["O", 0.5186, 0.6745, 0.9143], ["O", 0.2302, 0.554, 0.6981], ["O", 0.1561, 0.8591, 0.9636], ["O", 0.9833, 0.8049, 0.6891], ["La", 0.3341, 0.4507, 0.6705], ["O", 0.5316, 0.5061, 0.6358], ["O", 0.9934, 0.2494, 0.8511], ["Ta", 0.6435, 0.6384, 0.9355], ["O", 0.9837, 0.9764, 0.6372], ["O", 0.344, 0.6833, 0.9623], ["O", 0.3425, 0.6705, 0.6394], ["La", 0.7491, 0.4722, 0.7872], ["Ta", 0.8614, 0.6131, 0.7169], ["O", 0.9902, 0.3276, 0.9138], ["O", 0.8129, 0.6941, 0.749], ["O", 0.9545, 0.4743, 0.8109], ["La", 0.7815, 0.9071, 0.7432], ["O", 0.2062, 0.6713, 0.9081], ["O", 0.4947, 0.6707, 0.7474], ["O", 0.763, 0.9097, 0.7971], ["O", 0.245, 0.4585, 0.8154], ["O", 0.6937, 0.7418, 0.8562], ["La", 0.835, 0.3158, 0.8703], ["O", 0.9744, 0.2181, 0.729], ["Ta", 0.1705, 0.0209, 0.9349], ["O", 0.4908, 0.0243, 0.6359], ["O", 0.3743, 0.9275, 0.8796], ["O", 0.6925, 0.1646, 0.6973], ["O", 0.4777, 0.7194, 0.8067]]}, "structure_after_r2scan": {"lattice_angstrom": [[9.228, 5.328, 0.0], [-9.228, 5.328, 0.0], [0.0, 0.0, 45.661]], "sites_fractional": [["Si", 0.9988, 0.4958, 0.5998], ["Si", 0.1702, 0.8401, 0.6004], ["Si", 0.9988, 0.9972, 0.6002], ["Si", 0.1598, 0.329, 0.6016], ["Si", 0.3356, 0.6666, 0.6032], ["Si", 0.3324, 0.1707, 0.6002], ["Si", 0.5046, 0.4997, 0.5994], ["Si", 0.6696, 0.8304, 0.6005], ["Si", 0.4972, 0.005, 0.6005], ["Si", 0.6674, 0.3317, 0.5978], ["Si", 0.8344, 0.6658, 0.5988], ["Si", 0.8284, 0.1614, 0.6006], ["C", 0.1684, 0.6677, 0.5881], ["C", 0.3333, 0.0039, 0.5859], ["C", 0.1632, 0.1654, 0.587], ["C", 0.333, 0.4979, 0.5885], ["C", 0.5016, 0.8348, 0.5886], ["C", 0.5009, 0.3334, 0.5856], ["C", 0.6678, 0.6662, 0.5857], ["C", 0.833, 0.9978, 0.5867], ["C", 0.6659, 0.1651, 0.5858], ["C", 0.8347, 0.5001, 0.5858], ["C", 0.0005, 0.8327, 0.5863], ["C", 0.9964, 0.3291, 0.5864], ["Si", 0.1674, 0.667, 0.5459], ["Si", 0.3334, 0.0008, 0.545], ["Si", 0.1656, 0.1662, 0.5454], ["Si", 0.3329, 0.4995, 0.546], ["Si", 0.5002, 0.8335, 0.546], ["Si", 0.4998, 0.3331, 0.5447], ["Si", 0.6668, 0.6667, 0.5447], ["Si", 0.8333, 0.9997, 0.5452], ["Si", 0.6664, 0.1661, 0.5448], ["Si", 0.8339, 0.5003, 0.5447], ["Si", 0.0002, 0.8333, 0.545], ["Si", 0.9992, 0.3321, 0.5452], ["C", 0.1667, 0.5, 0.5314], ["C", 0.3333, 0.8333, 0.5314], ["C", 0.1667, 1.0, 0.5314], ["C", 0.3333, 0.3333, 0.5314], ["C", 0.5, 0.6667, 0.5314], ["C", 0.5, 0.1667, 0.5314], ["C", 0.6667, 0.5, 0.5314], ["C", 0.8333, 0.8333, 0.5314], ["C", 0.6667, 1.0, 0.5314], ["C", 0.8333, 0.3333, 0.5314], ["C", 0.0, 0.6667, 0.5314], ["C", 0.0, 0.1667, 0.5314], ["Si", 0.1667, 0.5, 0.4899], ["Si", 0.3333, 0.8333, 0.4899], ["Si", 0.1667, 1.0, 0.4899], ["Si", 0.3333, 0.3333, 0.4899], ["Si", 0.5, 0.6667, 0.4899], ["Si", 0.5, 0.1667, 0.4899], ["Si", 0.6667, 0.5, 0.4899], ["Si", 0.8333, 0.8333, 0.4899], ["Si", 0.6667, 1.0, 0.4899], ["Si", 0.8333, 0.3333, 0.4899], ["Si", 0.0, 0.6667, 0.4899], ["Si", 0.0, 0.1667, 0.4899], ["C", 0.1667, 0.6667, 0.4761], ["C", 0.3333, 0.0, 0.4761], ["C", 0.1667, 0.1667, 0.4761], ["C", 0.3333, 0.5, 0.4761], ["C", 0.5, 0.8333, 0.4761], ["C", 0.5, 0.3333, 0.4761], ["C", 0.6667, 0.6667, 0.4761], ["C", 0.8333, 0.0, 0.4761], ["C", 0.6667, 0.1667, 0.4761], ["C", 0.8333, 0.5, 0.4761], ["C", 0.0, 0.8333, 0.4761], ["C", 0.0, 0.3333, 0.4761], ["Si", 0.1667, 0.6667, 0.4347], ["Si", 0.3333, 0.0, 0.4347], ["Si", 0.1667, 0.1667, 0.4347], ["Si", 0.3333, 0.5, 0.4347], ["Si", 0.5, 0.8333, 0.4347], ["Si", 0.5, 0.3333, 0.4347], ["Si", 0.6667, 0.6667, 0.4347], ["Si", 0.8333, 0.0, 0.4347], ["Si", 0.6667, 0.1667, 0.4347], ["Si", 0.8333, 0.5, 0.4347], ["Si", 0.0, 0.8333, 0.4347], ["Si", 0.0, 0.3333, 0.4347], ["C", 1.0, 0.5, 0.4211], ["C", 0.1667, 0.8333, 0.4211], ["C", 0.0, 0.0, 0.4211], ["C", 0.1667, 0.3333, 0.4211], ["C", 0.3333, 0.6667, 0.4211], ["C", 0.3333, 0.1667, 0.4211], ["C", 0.5, 0.5, 0.4211], ["C", 0.6667, 0.8333, 0.4211], ["C", 0.5, 1.0, 0.4211], ["C", 0.6667, 0.3333, 0.4211], ["C", 0.8333, 0.6667, 0.4211], ["C", 0.8333, 0.1667, 0.4211], ["Si", 1.0, 0.5, 0.3796], ["Si", 0.1667, 0.8333, 0.3796], ["Si", 0.0, 0.0, 0.3796], ["Si", 0.1667, 0.3333, 0.3796], ["Si", 0.3333, 0.6667, 0.3796], ["Si", 0.3333, 0.1667, 0.3796], ["Si", 0.5, 0.5, 0.3796], ["Si", 0.6667, 0.8333, 0.3796], ["Si", 0.5, 1.0, 0.3796], ["Si", 0.6667, 0.3333, 0.3796], ["Si", 0.8333, 0.6667, 0.3796], ["Si", 0.8333, 0.1667, 0.3796], ["C", 0.1667, 0.6667, 0.3658], ["C", 0.3333, 0.0, 0.3658], ["C", 0.1667, 0.1667, 0.3658], ["C", 0.3333, 0.5, 0.3658], ["C", 0.5, 0.8333, 0.3658], ["C", 0.5, 0.3333, 0.3658], ["C", 0.6667, 0.6667, 0.3658], ["C", 0.8333, 0.0, 0.3658], ["C", 0.6667, 0.1667, 0.3658], ["C", 0.8333, 0.5, 0.3658], ["C", 0.0, 0.8333, 0.3658], ["C", 0.0, 0.3333, 0.3658], ["H", 0.1667, 0.6667, 0.3424], ["H", 0.3333, 0.0, 0.3424], ["H", 0.1667, 0.1667, 0.3424], ["H", 0.3333, 0.5, 0.3424], ["H", 0.5, 0.8333, 0.3424], ["H", 0.5, 0.3333, 0.3424], ["H", 0.6667, 0.6667, 0.3424], ["H", 0.8333, 0.0, 0.3424], ["H", 0.6667, 0.1667, 0.3424], ["H", 0.8333, 0.5, 0.3424], ["H", 0.0, 0.8333, 0.3424], ["H", 0.0, 0.3333, 0.3424], ["Si", 0.0033, 0.4983, 0.0007], ["Si", 0.1652, 0.8371, 0.9998], ["Si", 0.0001, 1.0, 0.9997], ["Si", 0.1612, 0.3288, 0.9994], ["Si", 0.3354, 0.6719, 0.9976], ["Si", 0.3336, 0.1676, 0.0008], ["Si", 0.4964, 0.5004, 0.0007], ["Si", 0.6669, 0.8292, 0.9982], ["Si", 0.5013, 0.0069, 0.9984], ["Si", 0.6699, 0.3353, 0.002], ["Si", 0.8279, 0.6643, 0.0008], ["Si", 0.833, 0.1656, 0.0011], ["C", 0.1688, 0.6707, 0.0129], ["C", 0.3336, 0.0011, 0.0135], ["C", 0.1666, 0.1657, 0.0137], ["C", 0.3291, 0.5, 0.0126], ["C", 0.5031, 0.838, 0.0116], ["C", 0.5, 0.3345, 0.0137], ["C", 0.6636, 0.6651, 0.0143], ["C", 0.8324, 0.9969, 0.0131], ["C", 0.6671, 0.1673, 0.0141], ["C", 0.836, 0.502, 0.014], ["C", 0.9967, 0.8322, 0.0134], ["C", 0.9989, 0.3311, 0.0146], ["Si", 0.1676, 0.6678, 0.0546], ["Si", 0.3335, 0.9997, 0.055], ["Si", 0.1665, 0.1665, 0.0551], ["Si", 0.332, 0.5, 0.0545], ["Si", 0.5008, 0.8344, 0.054], ["Si", 0.4996, 0.3335, 0.0553], ["Si", 0.666, 0.6667, 0.0553], ["Si", 0.8329, 0.9987, 0.0548], ["Si", 0.6665, 0.1662, 0.0553], ["Si", 0.8341, 0.5005, 0.0553], ["Si", 0.9992, 0.833, 0.055], ["Si", 1.0, 0.3329, 0.0554], ["C", 0.1667, 0.5, 0.0688], ["C", 0.3333, 0.8333, 0.0688], ["C", 0.1667, 1.0, 0.0688], ["C", 0.3333, 0.3333, 0.0688], ["C", 0.5, 0.6667, 0.0688], ["C", 0.5, 0.1667, 0.0688], ["C", 0.6667, 0.5, 0.0688], ["C", 0.8333, 0.8333, 0.0688], ["C", 0.6667, 1.0, 0.0688], ["C", 0.8333, 0.3333, 0.0688], ["C", 0.0, 0.6667, 0.0688], ["C", 0.0, 0.1667, 0.0688], ["Si", 0.1667, 0.5, 0.1103], ["Si", 0.3333, 0.8333, 0.1103], ["Si", 0.1667, 1.0, 0.1103], ["Si", 0.3333, 0.3333, 0.1103], ["Si", 0.5, 0.6667, 0.1103], ["Si", 0.5, 0.1667, 0.1103], ["Si", 0.6667, 0.5, 0.1103], ["Si", 0.8333, 0.8333, 0.1103], ["Si", 0.6667, 1.0, 0.1103], ["Si", 0.8333, 0.3333, 0.1103], ["Si", 0.0, 0.6667, 0.1103], ["Si", 0.0, 0.1667, 0.1103], ["C", 0.1667, 0.6667, 0.1241], ["C", 0.3333, 0.0, 0.1241], ["C", 0.1667, 0.1667, 0.1241], ["C", 0.3333, 0.5, 0.1241], ["C", 0.5, 0.8333, 0.1241], ["C", 0.5, 0.3333, 0.1241], ["C", 0.6667, 0.6667, 0.1241], ["C", 0.8333, 0.0, 0.1241], ["C", 0.6667, 0.1667, 0.1241], ["C", 0.8333, 0.5, 0.1241], ["C", 0.0, 0.8333, 0.1241], ["C", 0.0, 0.3333, 0.1241], ["Si", 0.1667, 0.6667, 0.1654], ["Si", 0.3333, 0.0, 0.1654], ["Si", 0.1667, 0.1667, 0.1654], ["Si", 0.3333, 0.5, 0.1654], ["Si", 0.5, 0.8333, 0.1654], ["Si", 0.5, 0.3333, 0.1654], ["Si", 0.6667, 0.6667, 0.1654], ["Si", 0.8333, 0.0, 0.1654], ["Si", 0.6667, 0.1667, 0.1654], ["Si", 0.8333, 0.5, 0.1654], ["Si", 0.0, 0.8333, 0.1654], ["Si", 0.0, 0.3333, 0.1654], ["C", 1.0, 0.5, 0.1791], ["C", 0.1667, 0.8333, 0.1791], ["C", 0.0, 0.0, 0.1791], ["C", 0.1667, 0.3333, 0.1791], ["C", 0.3333, 0.6667, 0.1791], ["C", 0.3333, 0.1667, 0.1791], ["C", 0.5, 0.5, 0.1791], ["C", 0.6667, 0.8333, 0.1791], ["C", 0.5, 1.0, 0.1791], ["C", 0.6667, 0.3333, 0.1791], ["C", 0.8333, 0.6667, 0.1791], ["C", 0.8333, 0.1667, 0.1791], ["Si", 1.0, 0.5, 0.2206], ["Si", 0.1667, 0.8333, 0.2206], ["Si", 0.0, 0.0, 0.2206], ["Si", 0.1667, 0.3333, 0.2206], ["Si", 0.3333, 0.6667, 0.2206], ["Si", 0.3333, 0.1667, 0.2206], ["Si", 0.5, 0.5, 0.2206], ["Si", 0.6667, 0.8333, 0.2206], ["Si", 0.5, 1.0, 0.2206], ["Si", 0.6667, 0.3333, 0.2206], ["Si", 0.8333, 0.6667, 0.2206], ["Si", 0.8333, 0.1667, 0.2206], ["C", 0.1667, 0.6667, 0.2344], ["C", 0.3333, 0.0, 0.2344], ["C", 0.1667, 0.1667, 0.2344], ["C", 0.3333, 0.5, 0.2344], ["C", 0.5, 0.8333, 0.2344], ["C", 0.5, 0.3333, 0.2344], ["C", 0.6667, 0.6667, 0.2344], ["C", 0.8333, 0.0, 0.2344], ["C", 0.6667, 0.1667, 0.2344], ["C", 0.8333, 0.5, 0.2344], ["C", 0.0, 0.8333, 0.2344], ["C", 0.0, 0.3333, 0.2344], ["H", 0.1667, 0.6667, 0.2578], ["H", 0.3333, 0.0, 0.2578], ["H", 0.1667, 0.1667, 0.2578], ["H", 0.3333, 0.5, 0.2578], ["H", 0.5, 0.8333, 0.2578], ["H", 0.5, 0.3333, 0.2578], ["H", 0.6667, 0.6667, 0.2578], ["H", 0.8333, 0.0, 0.2578], ["H", 0.6667, 0.1667, 0.2578], ["H", 0.8333, 0.5, 0.2578], ["H", 0.0, 0.8333, 0.2578], ["H", 0.0, 0.3333, 0.2578], ["La", 0.5755, 0.0055, 0.8034], ["O", 0.8278, 0.6638, 0.6355], ["O", 0.8496, 0.7022, 0.8152], ["Ta", 0.6804, 0.7311, 0.8151], ["O", 0.0967, 0.1146, 0.9147], ["O", 0.3128, 0.3399, 0.7616], ["Ta", 0.1921, 0.7643, 0.8775], ["Ta", 0.8552, 0.8322, 0.6636], ["O", 0.6528, 0.1529, 0.8431], ["La", 0.3383, 0.0762, 0.6751], ["O", 0.6706, 0.3344, 0.9662], ["O", 0.1762, 0.7391, 0.7877], ["O", 0.4962, 0.5082, 0.9646], ["O", 0.7922, 0.6725, 0.9043], ["O", 0.1792, 0.8614, 0.6359], ["O", 0.7508, 0.4174, 0.7359], ["O", 0.5109, 0.3451, 0.6835], ["O", 0.623, 0.0047, 0.7487], ["O", 0.4425, 0.1253, 0.7282], ["O", 0.2129, 0.1942, 0.7005], ["Ta", 0.5353, 0.2416, 0.9355], ["O", 0.7998, 0.9327, 0.6904], ["O", 0.6727, 0.3385, 0.6338], ["O", 0.6677, 0.8068, 0.9618], ["O", 0.3551, 0.8581, 0.692], ["La", 0.9247, 0.3016, 0.6726], ["Ta", 0.629, 0.1857, 0.7357], ["Ta", 0.8426, 0.6533, 0.8626], ["O", 0.2191, 0.6621, 0.8455], ["La", 0.2834, 0.7134, 0.7336], ["O", 0.2239, 0.5365, 0.7704], ["Ta", 0.9471, 0.1471, 0.9336], ["O", 0.5055, 0.0322, 0.9622], ["O", 0.8111, 0.1451, 0.6364], ["La", 0.2635, 0.4843, 0.9279], ["O", 0.2914, 0.3901, 0.8807], ["La", 0.451, 0.1541, 0.8602], ["O", 0.9585, 0.5761, 0.8821], ["La", 0.5346, 0.894, 0.9257], ["O", 0.6341, 0.2018, 0.907], ["O", 0.647, 0.2267, 0.7784], ["La", 0.1381, 0.9307, 0.8063], ["O", 0.1436, 0.324, 0.6375], ["La", 0.9789, 0.6266, 0.934], ["O", 0.052, 0.8024, 0.853], ["Ta", 0.1972, 0.306, 0.8471], ["Ta", 0.407, 0.5366, 0.777], ["O", 0.8087, 0.6548, 0.9643], ["O", 0.834, 0.1552, 0.9655], ["O", 0.7118, 0.6404, 0.6871], ["O", 0.2362, 0.1589, 0.8365], ["La", 0.133, 0.6775, 0.6663], ["Ta", 0.1584, 0.5779, 0.8079], ["O", 0.7861, 0.0238, 0.9124], ["Ta", 0.6651, 0.468, 0.661], ["O", 0.1203, 0.8622, 0.9084], ["O", 0.8384, 0.4869, 0.6812], ["La", 0.5816, 0.9288, 0.6679], ["Ta", 0.1599, 0.1897, 0.7391], ["O", 0.0122, 0.4933, 0.9656], ["O", 0.3378, 0.1662, 0.964], ["O", 0.5755, 0.5347, 0.7955], ["O", 0.5722, 0.422, 0.9214], ["O", 0.3682, 0.0049, 0.8188], ["O", 0.0442, 0.6523, 0.7239], ["O", 0.0108, 0.0084, 0.9631], ["O", 0.3316, 0.1897, 0.6353], ["O", 0.0889, 0.0129, 0.7579], ["O", 0.7255, 0.4655, 0.8497], ["O", 0.144, 0.3088, 0.9638], ["O", 0.6846, 0.8218, 0.6369], ["O", 0.3551, 0.1203, 0.9127], ["O", 0.9938, 0.4828, 0.6354], ["O", 0.5228, 0.6691, 0.9141], ["O", 0.1957, 0.5189, 0.6955], ["O", 0.1564, 0.8557, 0.9637], ["O", 0.9836, 0.8043, 0.6882], ["La", 0.3262, 0.4346, 0.6695], ["O", 0.5285, 0.5036, 0.6356], ["O", 0.0037, 0.2393, 0.8504], ["Ta", 0.6454, 0.6296, 0.9356], ["O", 0.9832, 0.9749, 0.6367], ["O", 0.3469, 0.6837, 0.9621], ["O", 0.341, 0.6662, 0.6393], ["La", 0.7646, 0.471, 0.7885], ["Ta", 0.8579, 0.6138, 0.7166], ["O", 0.9981, 0.3182, 0.9136], ["O", 0.8149, 0.7008, 0.7479], ["O", 0.9636, 0.4611, 0.8119], ["La", 0.8035, 0.9273, 0.7434], ["O", 0.209, 0.6606, 0.9085], ["O", 0.4811, 0.6498, 0.7445], ["O", 0.7714, 0.9128, 0.7972], ["O", 0.2594, 0.4517, 0.8173], ["O", 0.7001, 0.7325, 0.8552], ["La", 0.8494, 0.3091, 0.8707], ["O", 0.986, 0.1842, 0.736], ["Ta", 0.1764, 0.0174, 0.9351], ["O", 0.4914, 0.0201, 0.6362], ["O", 0.38, 0.9178, 0.8801], ["O", 0.7008, 0.1663, 0.698], ["O", 0.4894, 0.7148, 0.8043]]}, "definitions": "The barrier for holes is the channel's valence edge less the insulator's, and that for electrons is the insulator's conduction edge less the channel's. By our own rule, the glass's valence edge passes over one filled level for every 20 anions, which in oxides usually puts it 0.2 to 0.7 eV under the highest, and with nitrogen can put it further. Its conduction edge passes over up to as many empty levels that are spread over fewer than ten atoms.", "run_times": ["r²SCAN and HSE06 on the channel's crystal (8 atoms): 8 s on 16 vCPUs (Intel Xeon).", "melt, quench and vibrations of the glass with PET-MAD, 6 runs (96 atoms): 707 to 2,110 s each on 4 vCPUs (AMD EPYC, Intel Xeon).", "r²SCAN relaxation of the glass in the DFT code, 6 runs (96 atoms): 249 to 568 s each on 16 vCPUs (AMD EPYC).", "levels of the glass in the DFT code, once with HSE06 and twice with dielectric-dependent PBE0, 6 runs (96 atoms): 239 to 573 s each on 16 vCPUs (AMD EPYC, Intel Xeon).", "melt and quench of the insulator on the channel with PET-MAD, 10 runs (270 atoms): 1,051 to 1,424 s each on 16 vCPUs (AMD EPYC).", "r²SCAN relaxation of the stack in the DFT code, 10 runs (366 atoms): 294 to 514 s each on 16 vCPUs (AMD EPYC, Intel Xeon)."]}